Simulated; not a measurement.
{"formula": "ScGeNbO6", "space_group": "P4_2nm", "property": "phonon spectrum", "method": {"name": "harmonic phonons by finite displacements in r²SCAN", "program": "The DFT code for the forces and phonopy 4.13 for the interpolation, with our own scripts for the force constants and sums", "known_error": "In our tests of r²SCAN on insulators without moments, the highest optical frequency at Γ, without any longitudinal shift, was typically 1.3% from the measured one (91 crystals) and the entropy at 298 K 1.2% (62), with nine in ten within about 6 and 4%, but one soft polar mode was 30% too low."}, "notes": ["The force constants are from frozen waves at 6 distinct wavevectors, on a superlattice that is at least 9 Å across.", "The LO–TO splitting is from Born charges and ε∞ found by perturbation theory with r²SCAN.", "On a superlattice under 10 Å across the displacements may be off by 5% or more, since it has few of the long waves on which they rest.", "The sums over the modes are given whether or not the crystal survives to each temperature, and leave out anharmonicity and thermal expansion.", "An instability between the calculated wavevectors could be missed, as could a weak one to a uniform strain.", "The Debye temperature is that of a Debye spectrum with the same mean frequency, and can lie far from the usual one, which rests on the sound waves.", "The dispersion's lines are in the reciprocal axes of the conventional cell, and run from Γ up to the wave that doubles the primitive cell. A point with * is interpolated, which is least sure for the lowest branches, and can make a real mode imaginary. At ζ = 0 the longitudinal modes have their shift for that direction. On a superlattice under 10 Å across, a low mode with * can be off by half or more, as one was in our test of HfVGe.", "The remaining notes are on the crystal's structure and ground state.", "The gap in r²SCAN is typically 20 to 30% too narrow, by our tests."], "structure": {"cell": {"a": 4.654, "c": 9.133}, "sites": [["Sc", "2a", 0, 0, 0], ["Ge", "2a", 0, 0, 0.3301], ["Nb", "2a", 0, 0, 0.6676], ["O", "4c", 0.1835, 0.1835, 0.4888], ["O", "4c", 0.1957, 0.1957, 0.1779], ["O", "4c", 0.2078, 0.2078, 0.8186]], "relaxed_in": "r²SCAN", "starting_structure": "a calculated one from the Alexandria database"}, "values": {"has_imaginary_modes": false, "highest_frequency_cm-1": 829, "optical_frequencies_at_gamma_cm-1": [84, 84, 137, 144, 144, 176, 191, 230, 230, 252, 252, 260, 260, 261, 286, 288, 288, 311, 311, 328, 333, 339, 339, 349, 356, 374, 417, 417, 433, 433, 434, 450, 468, 468, 469, 501, 501, 502, 523, 528, 528, 543, 612, 622, 622, 630, 703, 717, 731, 794, 829], "frequencies_at_zone_boundary_cm-1": {"M": [56, 56, 94, 94, 134, 134, 139, 139, 179, 179, 233, 233, 249, 249, 271, 271, 318, 318, 321, 321, 326, 326, 340, 340, 351, 351, 358, 358, 365, 365, 407, 407, 436, 436, 445, 445, 457, 457, 482, 482, 499, 499, 518, 518, 562, 562, 625, 625, 712, 712, 761, 761, 799, 799], "Z": [61, 61, 76, 76, 136, 136, 158, 158, 169, 169, 215, 215, 249, 249, 252, 252, 277, 277, 292, 292, 300, 300, 307, 307, 344, 344, 391, 391, 413, 413, 430, 430, 443, 443, 471, 471, 480, 480, 496, 496, 531, 531, 536, 536, 619, 619, 622, 622, 702, 702, 743, 743, 818, 818], "A": [62, 62, 94, 94, 119, 119, 193, 193, 200, 217, 241, 242, 244, 250, 250, 255, 272, 272, 280, 280, 318, 320, 336, 343, 356, 356, 380, 380, 388, 405, 407, 413, 431, 431, 447, 450, 450, 473, 473, 478, 500, 503, 503, 534, 560, 560, 625, 625, 691, 735, 752, 768, 787, 807], "X": [123, 123, 148, 148, 168, 168, 173, 173, 180, 180, 198, 198, 244, 244, 249, 249, 267, 267, 290, 290, 307, 307, 351, 351, 353, 353, 373, 373, 384, 384, 410, 410, 433, 433, 452, 452, 486, 486, 503, 503, 532, 532, 567, 567, 598, 598, 648, 648, 676, 676, 756, 756, 814, 814], "R": [127, 127, 138, 138, 169, 169, 180, 180, 188, 188, 212, 212, 241, 241, 257, 257, 274, 274, 287, 287, 298, 298, 308, 308, 352, 352, 374, 374, 387, 387, 417, 417, 438, 438, 462, 462, 481, 481, 499, 499, 537, 537, 575, 575, 601, 601, 641, 641, 671, 671, 769, 769, 804, 804]}, "dispersion_cm-1": {"(ζ, 0, 0)": {"ζ = 0": [0, 0, 0, 84, 84, 137, 144, 146, 176, 191, 230, 245, 252, 252, 260, 261, 286, 288, 288, 308, 311, 328, 333, 337, 339, 349, 356, 374, 403, 417, 423, 433, 434, 438, 450, 468, 469, 469, 501, 502, 523, 526, 528, 543, 589, 612, 622, 630, 703, 717, 731, 794, 797, 829], "ζ = 1/4*": [73, 104, 112, 116, 124, 140, 154, 167, 171, 195, 223, 225, 227, 231, 263, 270, 278, 284, 293, 305, 310, 316, 322, 327, 358, 364, 365, 386, 399, 401, 411, 429, 430, 435, 438, 463, 476, 476, 493, 512, 529, 532, 539, 558, 603, 605, 607, 650, 702, 703, 726, 783, 805, 823], "ζ = 1/2": [123, 123, 148, 148, 168, 168, 173, 173, 180, 180, 198, 198, 244, 244, 249, 249, 267, 267, 290, 290, 307, 307, 351, 351, 353, 353, 373, 373, 384, 384, 410, 410, 433, 433, 452, 452, 486, 486, 503, 503, 532, 532, 567, 567, 598, 598, 648, 648, 676, 676, 756, 756, 814, 814]}, "(ζ, ζ, 0)": {"ζ = 0": [0, 0, 0, 84, 84, 137, 144, 146, 176, 191, 230, 245, 252, 252, 260, 261, 286, 288, 288, 308, 311, 328, 333, 337, 339, 349, 356, 374, 403, 417, 423, 433, 434, 438, 450, 468, 469, 469, 501, 502, 523, 526, 528, 543, 589, 612, 622, 630, 703, 717, 731, 794, 797, 829], "ζ = 1/4*": [80, 85, 96, 135, 144, 152, 165, 174, 188, 189, 205, 215, 233, 247, 251, 276, 278, 285, 292, 309, 309, 317, 324, 346, 352, 359, 367, 378, 396, 398, 401, 413, 427, 438, 448, 458, 471, 479, 482, 503, 508, 531, 546, 551, 585, 605, 622, 638, 668, 723, 740, 777, 807, 819], "ζ = 1/2": [56, 56, 94, 94, 134, 134, 139, 139, 179, 179, 233, 233, 249, 249, 271, 271, 318, 318, 321, 321, 326, 326, 340, 340, 351, 351, 358, 358, 365, 365, 407, 407, 436, 436, 445, 445, 457, 457, 482, 482, 499, 499, 518, 518, 562, 562, 625, 625, 712, 712, 761, 761, 799, 799]}, "(0, 0, ζ)": {"ζ = 0": [0, 0, 0, 84, 84, 137, 144, 144, 176, 191, 230, 230, 252, 252, 260, 260, 261, 286, 288, 288, 311, 311, 328, 339, 339, 347, 349, 367, 417, 417, 433, 433, 434, 450, 468, 468, 469, 495, 501, 501, 523, 528, 528, 540, 612, 622, 622, 630, 703, 708, 731, 751, 804, 829], "ζ = 1/4*": [38, 38, 82, 82, 87, 140, 140, 142, 179, 195, 222, 222, 248, 248, 248, 274, 274, 275, 287, 287, 307, 311, 311, 320, 341, 341, 371, 388, 415, 415, 432, 432, 437, 448, 469, 469, 472, 490, 499, 499, 528, 529, 529, 540, 614, 622, 622, 627, 702, 706, 735, 749, 809, 826], "ζ = 1/2": [61, 61, 76, 76, 136, 136, 158, 158, 169, 169, 215, 215, 249, 249, 252, 252, 277, 277, 292, 292, 300, 300, 307, 307, 344, 344, 391, 391, 413, 413, 430, 430, 443, 443, 471, 471, 480, 480, 496, 496, 531, 531, 536, 536, 619, 619, 622, 622, 702, 702, 743, 743, 818, 818]}}, "density_of_states": {"bin_width_cm-1": 50, "percent_of_modes": [0, 3, 7, 8, 8, 11, 9, 8, 10, 9, 6, 4, 5, 2, 3, 3, 3]}, "mean_frequency_cm-1": 392, "mean_frequency_by_element_cm-1": {"Sc": 276, "Ge": 261, "Nb": 245, "O": 459}, "debye_temperature_of_the_mean_frequency_K": 753, "widest_gap_cm-1": 0, "zero_point_energy_meV_per_atom": 73.0, "vibrational_free_energy_meV_per_atom": {"50 K": 73, "100 K": 72, "200 K": 65, "298 K": 52, "600 K": -24, "1000 K": -180}, "vibrational_entropy_J_per_K_mol_atoms": {"50 K": 0.6, "100 K": 3.1, "200 K": 9.9, "298 K": 16.4, "600 K": 31.0, "1000 K": 43.1}, "isochoric_heat_capacity_J_per_K_mol_atoms": {"50 K": 1.7, "100 K": 6.1, "200 K": 13.9, "298 K": 18.3, "600 K": 22.9, "1000 K": 24.2}, "isochoric_specific_heat_at_298_K_J_per_g_K": 0.538, "mean_on_site_force_constant_N_per_m": {"Sc": 245, "Ge": 366, "Nb": 455, "O": 229}, "rms_displacement_along_one_axis_at_298_K_Å": {"Sc": 0.069, "Ge": 0.058, "Nb": 0.06, "O": 0.072}, "rms_displacement_along_one_axis_at_0_K_Å": {"Sc": 0.042, "Ge": 0.034, "Nb": 0.032, "O": 0.053}, "rms_displacement_by_axis_at_298_K_Å": {"Sc": {"c": 0.056, "perpendicular to c": 0.075}, "Ge": {"c": 0.051, "perpendicular to c": 0.061}, "Nb": {"c": 0.05, "perpendicular to c": 0.065}, "O": {"c": 0.068, "perpendicular to c": 0.074}}}, "ground_state": {"method": "r²SCAN", "program": "dft", "energy_above_hull_meV_per_atom": 64, "magnetic_order": "none"}, "notes_on_the_results": {"notes": ["The optical frequencies at Γ are without the shift of the longitudinal modes, which takes none above the highest.", "The zone's boundary is listed only where a wave doubles the cell. The softest mode there has 48% of its kinetic energy on Nb, 28% on Sc and 21% on O, and moves the atoms mostly perpendicular to c. Sc moves furthest.", "The spectrum has no gap wider than 6 cm⁻¹."]}, "run_times": {"this_property": ["r²SCAN single point, 19 runs (18 atoms, 64 k-points): 16 to 27 s each on 4 vCPUs (Intel Xeon), summing to 7.8 min.", "r²SCAN single point, 55 runs (36 atoms, 32 k-points): 9 to 21 s each on 16 vCPUs (AMD EPYC), summing to 13 min.", "r²SCAN DFPT permittivity and Born charges with their ground state (18 atoms, 64 k-points, further k-points of its own for the field's response): 9 s on 16 vCPUs (AMD EPYC).", "phonopy, phonon spectrum and thermal properties from given force constants (18 atoms): 3 s on 4 vCPUs (AMD EPYC).", "phonopy, phonon density of states from given force constants (18 atoms): 3 s on 4 vCPUs (AMD EPYC).", "phonopy, phonon dispersion from given force constants (18 atoms): 2 s on 4 vCPUs (AMD EPYC).", "Together these used 4.1 vCPU-hours."]}}